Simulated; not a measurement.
{"material": "amorphous Al₅₇Hf₄₃ oxynitride with 50% N", "nominal_atomic_percent": {"Al": 24.03, "Hf": 18.13, "N": 28.92, "O": 28.92}, "how_its_cells_were_made": "The learned potential PET-MAD-S 1.6 cooled 6 melts of about 100 atoms (starting temperature 4100 to 4500 K) at 90 to 290 K/ps, with its pressure corrected to DFT's, to 45% of their starting temperature, and then to 300 K in a few ps. VASP, in r²SCAN+rVV10 without spin, then relaxed each glass's atoms and volume at 0 K. Springs kept the hot anions from pairing. So fast a quench leaves more disorder than a real glass has, and the composition may really crystallise or unmix.", "cell": "Number 3 of 6. One cell's values scatter about the glass's.", "atoms_in_the_cell": {"Al": 24, "Hf": 17, "N": 28, "O": 28}, "structure": {"method": "A learned potential's quench, last relaxed in r²SCAN+rVV10 by our DFT code.", "cubic_cell_side_angstrom": 10.463, "positions_angstrom": {"Al": [[0.2, 3.18, 1.88], [10.42, 1.65, 9.92], [7.8, 7.46, 4.41], [2.82, 5.6, 7.56], [6.27, 1.53, 3.22], [8.96, 9.7, 5.94], [3.57, 7.58, 9.75], [1.5, 9.5, 9.8], [5.83, 8.65, 2.68], [5.99, 9.77, 5.44], [3.33, 7.16, 4.53], [0.84, 7.24, 2.38], [8.67, 5.87, 8.56], [8.0, 3.11, 0.47], [9.43, 8.56, 8.78], [3.33, 8.96, 6.91], [10.37, 10.39, 1.93], [5.77, 5.41, 9.49], [5.61, 3.5, 1.2], [8.53, 8.17, 1.46], [0.63, 8.82, 4.53], [5.1, 3.21, 7.53], [0.89, 6.44, 10.03], [3.08, 2.27, 2.29]], "Hf": [[3.53, 9.81, 1.87], [6.29, 8.25, 9.71], [8.1, 3.73, 5.71], [3.49, 1.32, 5.07], [10.0, 6.25, 5.8], [5.18, 4.05, 4.34], [0.55, 3.52, 7.14], [7.82, 1.1, 7.92], [3.92, 5.93, 1.82], [1.73, 4.82, 4.42], [2.84, 2.96, 9.97], [0.94, 0.33, 7.03], [4.26, 0.18, 9.43], [8.04, 5.44, 2.51], [5.71, 6.65, 6.72], [7.34, 0.3, 0.5], [0.21, 2.07, 4.46]], "N": [[4.94, 6.68, 0.14], [3.67, 7.1, 6.41], [6.89, 6.54, 8.5], [8.35, 5.66, 4.52], [2.41, 10.03, 8.28], [1.4, 5.3, 6.41], [4.06, 8.01, 3.01], [2.89, 8.9, 0.27], [3.68, 5.37, 3.92], [5.56, 9.55, 1.0], [10.21, 4.01, 4.99], [9.06, 3.95, 1.71], [9.54, 10.04, 7.7], [3.78, 3.94, 1.03], [8.61, 1.71, 9.84], [3.36, 1.19, 0.63], [6.67, 4.15, 10.31], [6.71, 1.98, 1.49], [1.29, 6.89, 4.14], [9.4, 8.17, 5.02], [1.61, 3.22, 3.08], [8.2, 8.59, 10.17], [1.68, 1.99, 5.91], [7.25, 7.53, 2.6], [6.41, 0.03, 9.04], [6.42, 7.99, 5.46], [4.37, 10.29, 6.07], [4.58, 2.3, 3.4]], "O": [[9.44, 7.2, 7.61], [9.12, 4.72, 7.27], [4.31, 3.04, 5.96], [0.78, 1.84, 8.43], [2.17, 4.04, 8.39], [10.3, 0.07, 5.0], [1.8, 9.19, 5.82], [4.27, 2.12, 8.68], [0.92, 2.87, 0.31], [10.18, 1.53, 2.52], [0.41, 8.13, 9.74], [9.33, 2.15, 6.44], [0.82, 9.05, 2.67], [9.96, 5.5, 9.68], [0.46, 0.15, 0.25], [7.44, 0.09, 6.07], [2.37, 6.56, 9.0], [6.1, 10.24, 3.66], [2.62, 0.63, 3.28], [6.81, 2.76, 7.32], [7.06, 2.71, 4.32], [9.68, 6.89, 1.85], [4.63, 4.9, 8.1], [4.55, 8.49, 8.51], [1.85, 6.35, 1.19], [6.24, 4.92, 5.87], [8.7, 9.89, 1.9], [5.98, 4.8, 2.51]]}}, "density": {"method": "The volume that VASP's r²SCAN+rVV10 gave after the learned potential's quench.", "known_error": "It was 4% from the measured density (root mean square) in 45 oxide glasses and dense films.", "g_per_cm3": 6.56}, "thermal_conductivity": {"method": "Calculated by the harmonic theory of Allen and Feldman, in r²SCAN+rVV10 without spin, by our plane-wave PAW DFT code. That relaxed the cell's atoms again at its volume, to 0.003 eV/Å, and found its force constants by perturbation theory, at 500 eV and Γ. They were interpolated to 4×4×4 wavevectors, with the long-ranged forces of the Born charges. A mode's diffusivity sums its couplings to the others by the heat flux, and we gave that sum's delta function a Gaussian's standard deviation of 1.4 meV, which is four spacings of the lower half of the modes. The modes have Bose–Einstein statistics, and the structure is frozen at every temperature. Anharmonicity, the long free paths of sound waves, any electrons' heat and a film's interfaces are left out.", "known_error": "It usually reads low, and it failed its check on films. For about 55 bulk oxide glasses at room temperature, it gave a median 0.8 of the measured value, and 0.65 to 1.1 for eight in ten. About a quarter of those were measured as diffusivities, which we multiplied by our own heat capacities. For 19 oxide and nitride films the median was 0.8 too, but that range was 0.5 to 1.6, and it predicted the changes between one laboratory's films no better than assuming none. In–Zn and In–Ga–Zn oxides read 0.45 to 0.75, and no oxide of Hf or Zr could be checked. Other temperatures are nearly unchecked, and the cold values can be much lower still, as Si₃N₄'s was at 100 K.", "at_300_k_w_per_m_k": 0.827, "along_x_y_and_z_at_300_k_w_per_m_k": [0.899, 0.804, 0.78], "by_temperature_w_per_m_k": {"100 K": 0.327, "150 K": 0.496, "200 K": 0.636, "250 K": 0.745, "300 K": 0.827, "400 K": 0.936, "500 K": 0.999, "600 K": 1.04}}, "dielectric_response": {"method": "Perturbation theory in r²SCAN+rVV10 by our DFT code, on a shifted 2×2×2 mesh, with the ions' part from the harmonic modes at Γ. One soft mode can dominate that part in a cell.", "known_error": "These weren't themselves checked against measurements. In 356 oxide cells both constants were a median 2% above those of a method in VASP, whose static constant erred by about 25% against measured oxides. That one was 1.6 to 1.8 times too high for five of nine films with much La or Zr, and only 0.4 to 0.6 of the four highest measured constants, those of Nb₂O₅, SrTa₂O₆, LaLuO₃ and a bismuth borate.", "electronic_dielectric_constant": 4.69, "static_dielectric_constant": 16.5, "mean_born_charges_e": {"Al": 2.84, "Hf": 4.51, "N": -2.83, "O": -2.35}}, "notes_on_the_results": {"remarks": ["1 of the 6 melts showed Bragg peaks at first, and ended amorphous only when cooled again, faster."]}, "run_times": ["r²SCAN+rVV10 relaxation, perturbation theory with a field and Allen–Feldman sums in our DFT code (97 atoms): 546 s on 16 vCPUs (AMD EPYC)."]}